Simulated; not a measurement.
{"formula": "Ca2PdCu3P4", "space_group": "P-4m2", "property": "optical response and colour of a metal", "method": {"name": "r²SCAN", "program": "dft", "known_error": "In our tests on 21 metals, its reflectance near 633 nm missed the measured one by 4 percentage points in the median, but by 19 to 28 in copper, TiN and AuAl₂, and in an earlier test by 38 in VN."}, "notes": ["The spectrum is that of independent particles, without local fields or spin–orbit coupling. The free electrons' damping isn't calculated, but taken as 0.1 eV. The transitions between bands are smeared by 0.1 eV, and their lifetimes, which would smooth peaks and dips, are left out.", "A reflectance is a flat surface's at normal incidence, and the colour is that of its mirror reflection in daylight. They and ε are means over polarisations. The film is free-standing and has that mean ε, and the sunlight is AM1.5G. The sphere is far smaller than the wavelength, and a value for a range is a mean over photon energy. The dip is the lowest clear local minimum from 390 to 750 nm, and its place is only rough.", "r²SCAN puts the filled d bands of Cu too high, so any transitions from them begin too low, in a true metal by some tenths of an eV.", "The lowest plasmon is taken as the first energy at which ε₁ rises through zero with an ε₂ under 2, or under 5 if that zero is sharp. The strongest peak of energy loss can lie far higher. Over 8 eV ε₁ often grazes zero, so the plasmon can be many eV wide, and another zero could have counted. Its energy hasn't been tested against measurement."], "structure": {"cell": {"a": 4.095, "c": 9.601}, "sites": [["Ca", "2g", 0, 0.5, 0.2542], ["Pd", "1a", 0, 0, 0], ["Cu", "1b", 0.5, 0.5, 0], ["Cu", "2g", 0, 0.5, 0.6235], ["P", "1c", 0.5, 0.5, 0.5], ["P", "1d", 0, 0, 0.5], ["P", "2g", 0, 0.5, 0.862]], "relaxed_in": "r²SCAN", "starting_structure": "a calculated one from the Alexandria database"}, "values": {"unscreened_plasma_energy_of_free_electrons_eV": 4.24, "least_unscreened_plasma_energy_over_polarisations_eV": 3.31, "polarisation_of_plasmon_and_onset": "across c", "lowest_plasmon_eV": 16.77, "interband_onset_eV": null, "reflectance_percent": {"450 nm": 37, "550 nm": 34, "633 nm": 46, "650 nm": 49}, "permittivity_at_633_nm": {"ε1": -1.4, "ε2": 5.8}, "dip_in_reflectance": {"wavelength_nm": 520, "reflectance_percent": 29}, "interband_ε2": {"0.5 eV": 54, "0.75 eV": 43, "1 eV": 30, "1.25 eV": 18, "1.5 eV": 8.2, "2 eV": 5.7, "3 eV": 10, "5 eV": 7.1}, "plasmonic_quality_−ε1/ε2_at_633_nm": 0.24, "colour_CIELAB": {"L*": 66, "a*": 13, "b*": -1, "C*": 13}, "sunlight_absorbed_by_an_opaque_piece_percent": 43, "daylight_through_a_10_nm_film_percent": 55, "width_of_hyperbolic_range_eV": 0.0, "absorption_of_a_small_sphere_in_water_um2_per_um3": {"400 to 700 nm": 21, "700 to 1350 nm": 8.1}, "mean_interband_ε2_from_800_to_2500_nm": 29}, "ground_state": {"method": "r²SCAN", "program": "dft", "energy_above_hull_meV_per_atom": 95, "magnetic_order": "none"}, "notes_on_the_results": {"notes": ["The free electrons' plasma energy is 4.24 eV (4.6 across c and 3.3 along c). The plasmon is given for light polarised across c, where the crystal conducts best. That polarisation's ε₁ first rises through zero at 2.31 eV, but with an ε₂ of 5.3 that is too damped to count as a plasmon. The lowest zero that is sharp, or has little loss, is the plasmon at 16.77 eV. By axis, the lowest plasmons are: none under 8 eV (a zero at 2.31 eV is too damped) across c and 1.62 eV along c.", "Up to 8 eV, the mean ε₂ of the transitions between bands has local peaks of 11 at 3.6 eV and 6.7 at 7.4 eV. For light polarised across c, the ε₂ of the transitions between bands is already over 1 at 0.3 eV, the lowest energy that is looked at, so no onset is given. A clear window, in which it stays under 1 just above the plasmon, is looked for only where the plasmon lies under 5 eV.", "At 633 nm, by axis, ε is −4.6 + 5.8i across c and 5.1 + 5.9i along c. Depending on the polarisation, it reflects 56% across c and 27% along c, a contrast of 29 points.", "Between 0.5 and 5 eV, a small sphere of it in water absorbs with its most prominent peak at 2.04 eV, where its cross-section for each volume is 28 μm² per μm³ and ε is −3.3 + 5.9i for the polarisation that absorbs most. By 5 eV that cross-section has risen further, to 53. The sphere's plasmon needs ε₁ near −3.5 and a small ε₂.", "From 5.17 eV to 6.25 eV, ε₁ is negative for one polarisation and positive for another, and that is the widest of several such stretches. But to count as hyperbolic it has to be larger in size than ε₂ in both, and no such range is 0.05 eV wide. Within that stretch it comes nearest at 5.32 eV, where ε is −0.43 + 6.9i across c and 2.0 + 9.1i along c."]}, "run_times": {"this_property": ["r²SCAN single point with independent-particle optics (10 atoms, 384 k-points, 192-point k-mesh for the optics, 123 bands, k·p interpolation between the k-points): 67 s on 4 vCPUs (AMD EPYC)."]}}